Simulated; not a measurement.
{"formula": "Fr3O4At", "space_group": "Imm2", "property": "electric field gradients and quadrupole couplings", "method": {"name": "r²SCAN+rVV10", "program": "dft", "known_error": "In our tests on 74 crystals, 83 quadrupole couplings of various elements lay typically 10% from the measured ones, and within 25% four times in five, though small ones can be far off."}, "notes": ["The gradients are for atoms at rest. Vzz is the tensor's principal value of largest size. A coupling is the size of eQVzz/h, for the isotope's tabulated quadrupole moment Q (Stone, IAEA, INDC(NDS)-0833, 2021). A site's number counts its element's sites in the structure's order.", "Spin–orbit coupling is left out, which can move the gradients at and beside At. In our tests it moved some heavy elements' by next to nothing, and Bi's in Bi₂Se₃ by over half.", "We haven't compared a gradient at Fr1, Fr2 and At with measurement, so the known error doesn't cover it.", "The remaining notes are on the crystal's structure and ground state.", "Nearly all the compounds of At and Fr from which the hull is built are copies of like elements' compounds, so a missing competing phase is likelier than usual.", "Spin–orbit coupling, left out unless a result names it, is strong in At. In our r²SCAN tests it raised four astatides' formation energies by 0.2 eV per At atom, lowered KAtF₄'s by as much, and narrowed the astatides' gaps by up to 0.9 eV.", "The gap in r²SCAN+rVV10 is typically 20 to 30% too narrow, by our tests.", "With spin–orbit coupling a gap in r²SCAN+rVV10 is usually too narrow, so it needn't be nearer the real one than the gap without."], "structure": {"cell": {"a": 6.562, "b": 10.125, "c": 6.416}, "sites": [["Fr", "2a", 0, 0, 0], ["Fr", "4d", 0, 0.2488, 0.4747], ["O", "4c", 0.2716, 0, 0.6675], ["O", "4d", 0, 0.297, 0.9499], ["At", "2b", 0, 0.5, 0.9744]], "relaxed_in": "r²SCAN+rVV10", "starting_structure": "a guess, made by putting other elements into another crystal's structure, with its cell estimated from like compounds, by learned potentials and a fit to DFT's volumes"}, "values": {"sites": {"Fr1": {"Vzz_1e21_V_per_m2": -32.9, "asymmetry": 0.33}, "Fr2": {"Vzz_1e21_V_per_m2": 34.6, "asymmetry": 0.47}, "O1": {"Vzz_1e21_V_per_m2": 14.5, "asymmetry": 0.32, "Vzz_axis": "towards a neighbouring At", "isotope": "17O", "quadrupole_coupling_size_MHz": 8.97, "highest_NQR_line_MHz": 2.64}, "O2": {"Vzz_1e21_V_per_m2": 5.61, "asymmetry": 0.56, "Vzz_axis": "at 14° to its shortest bond (to At)", "isotope": "17O", "quadrupole_coupling_size_MHz": 3.47, "highest_NQR_line_MHz": 0.988}, "At": {"Vzz_1e21_V_per_m2": -62.2, "asymmetry": 0.08}}}, "ground_state": {"method": "r²SCAN+rVV10", "program": "dft", "energy_above_hull_meV_per_atom": 17, "magnetic_order": "none"}, "notes_on_the_results": {"notes": ["By Löwdin's projections, O1's p orbital along the axis of Vzz holds 1.40 electrons, and the two across it 1.85 each on average; O2's p orbital along the axis of Vzz holds 1.58 electrons, and the two across it 1.81 each on average. These counts move charge from anions to cations, so they compare only between sites with like neighbours, and to about 0.03 electron. In our tests such counts followed large changes of a gradient, but not always those of about 10%."]}, "run_times": {"this_property": ["r²SCAN+rVV10 single point with electric field gradients (8 atoms, 180 k-points): 68 s on 4 vCPUs (Intel Xeon).", "r²SCAN+rVV10 single point (8 atoms, 180 k-points): 83 s on 4 vCPUs (Intel Xeon).", "Together these used 10 vCPU-minutes."]}}